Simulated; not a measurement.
{"formula": "Hg3ZrS2Cl6", "space_group": "P-3m1", "property": "spin–orbit splittings at the band edges", "method": {"name": "r²SCAN with spin–orbit coupling", "program": "dft", "known_error": "In our tests on 11 semiconductors with no atom heavier than tellurium, r²SCAN's split-off energies were typically 5% under the measured ones (in Carrier and Wei, arXiv:cond-mat/0403409), while its gaps are usually too narrow, and its spin splittings have had only one test against measurement (Sakano et al., arXiv:1205.3005)."}, "notes": ["The bands, and so the gap, were made self-consistent with spin–orbit coupling, with no atom moved.", "The crystal has an inversion, which with time reversal keeps every level twofold, so no band's spins are split.", "The remaining notes are on the crystal's structure and ground state.", "The gap of a halide in r²SCAN+rVV10 is typically 25 to 35% too narrow, by our tests."], "structure": {"cell": {"a": 7.435, "c": 6.943}, "sites": [["Hg", "3e", 0.5, 0, 0], ["Zr", "1b", 0, 0, 0.5], ["S", "2d", "1/3", "2/3", 0.1578], ["Cl", "6i", 0.1581, 0.8419, 0.7013]], "relaxed_in": "r²SCAN+rVV10", "starting_structure": "a calculated one from the Alexandria database"}, "values": {"r²SCAN_gap_without_the_coupling_eV": 3.17, "r²SCAN_gap_with_the_coupling_eV": 3.13, "valence_top_at": "A", "conduction_bottom_at": "L", "valence_spin_splitting_meV": 0, "valence_spin_splitting_coefficient_α_eV_Å": 0, "conduction_spin_splitting_meV": 0, "conduction_spin_splitting_coefficient_α_eV_Å": 0}, "ground_state": {"method": "r²SCAN+rVV10", "program": "dft", "energy_above_hull_meV_per_atom": 12, "magnetic_order": "none"}, "notes_on_the_results": {"notes": ["Without the coupling, neither edge is a threefold level that lies clear of the other bands, so no split-off energy is given.", "The remaining notes are on the crystal's structure and ground state.", "The crystal lies 12 meV per atom above another structure of this formula, a measured one (COD 1534936) in space group P2_1/c."]}, "run_times": {"this_property": ["r²SCAN single point, 2 runs (12 atoms): 10 s (36 k-points) and 16 s (150 k-points) on 4 vCPUs (Intel Xeon).", "r²SCAN single point with band energies, 3 runs (12 atoms, 36 k-points): from 19 s (bands at 40 k-points) to 26 s (bands at 11 k-points) on 4 vCPUs (Intel Xeon), summing to 70 s.", "r²SCAN+SOC single point with band energies (12 atoms, 36 k-points, with a search for the band edges over many further k-points): 11 s on 16 vCPUs (Intel Xeon).", "Together these used 9.3 vCPU-minutes."]}}